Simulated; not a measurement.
{"material": "amorphous As₃₅Te₆₅", "family": "selector and phase-change alloys", "design": {"base": "Te", "second": "As", "second_percent": 35, "third": null, "third_percent": 0, "fourth": null, "fourth_percent": 0}, "nominal_atomic_percent": {"As": 35.0, "Te": 65.0}, "method": "One cell of this glass. A learned potential (a NEP) made a melt of about 99 atoms at 1400 K. The DFT code then cooled it on r²SCAN+rVV10's own forces, from 1200 to 300 K at 14 K/ps under 0.3 GPa, at Γ, with large-core PAW datasets, a cutoff of 300 eV, a smearing of 0.15 eV, steps of 12 fs and a loose convergence of the electrons. It then relaxed the atoms and the volume at 0 K, with its usual datasets. One cell's values scatter about the glass's. The load was chosen to bring six trial glasses near their measured densities when a learned potential cooled them. So fast a quench leaves more disorder than a real glass has, and the composition may really crystallise or unmix. The DFT code calculated the cells in r²SCAN+rVV10 at Γ, without spin. A cell counts as relaxed if no force is over 0.15 eV/Å. A learned potential proposes how the ions follow a strain or a field, and directions in which it slides are pinned. That can leave one cell's modulus a fifth too high. The moduli are Voigt's averages, an upper bound. Neighbours are counted within 0.4 Å of the sum of their covalent radii but not across four-membered rings, and their means are over the atoms. The mean bond length averages each kind of bond's median. The formation energy is from the elements' crystals, in the same build and at the same cutoff but on their own k-meshes, with no correction. The electrons' responses are plain r²SCAN's. ε∞ and the Born charges are by perturbation theory, on a shifted 2×2×2 mesh. The spectrum is the DFT code's, of independent electrons on a 2×2×2 mesh, with the empty bands raised by HSE06's shift. Tauc's line is fitted where α is 100,000 to 400,000 per cm. The index is at 1550 nm, from that spectrum alone. The index leaves out the defects' absorption, below the Tauc gap or under 0.25 eV in r²SCAN. From that cut up to the foot of the range of Tauc's fit, or to 0.2 eV above the cut if that is higher, ε₂ is capped by a curve of Tauc's form, (1 − cut/E)², which is scaled to meet the spectrum there, so that ε₂ falls to zero with no step. That shape is a choice. The cut, and the share of ε₂ that the cap keeps, are the whole glass's. A nearly gapless cell's index can be a fifth from the others'. In plain r²SCAN this cell's gap is 0.84 eV at Γ, but 0.64 eV on the spectrum's mesh, so a gap at Γ overstates its band gap.", "check_against_measurements": "None of these values has been checked against measurements.", "atoms_in_the_cell": {"As": 34, "Te": 64}, "density_g_per_cm3": 5.322, "youngs_modulus_gpa": null, "mean_coordination": 2.408, "mean_bond_length_angstrom": 2.663, "formation_energy_ev_per_atom": 0.111, "static_dielectric_constant": 21.886, "refractive_index": 3.974, "tauc_gap_ev": 0.86, "bulk_modulus_gpa": null, "shear_modulus_gpa": null, "electronic_dielectric_constant": 14.546, "hse06_gap_between_levels_at_gamma_ev": 1.143, "failures": [], "structure_relaxed_by_dft": {"cubic_cell_side_angstrom": 14.953, "positions_angstrom": {"As": [[8.531, 10.211, 3.981], [7.682, 13.378, 11.018], [13.747, 11.719, 8.457], [12.656, 14.555, 13.705], [3.999, 13.888, 9.27], [6.414, 8.956, 3.935], [4.157, 9.976, 12.123], [3.999, 6.937, 14.512], [12.945, 0.292, 1.146], [2.372, 1.604, 14.926], [6.633, 2.75, 12.389], [6.636, 9.714, 12.386], [11.408, 8.477, 10.786], [1.589, 10.776, 5.22], [2.262, 8.584, 0.204], [5.223, 9.903, 1.986], [11.343, 11.137, 8.234], [12.755, 12.042, 13.681], [2.412, 14.82, 1.789], [1.185, 4.457, 13.598], [1.533, 4.294, 9.677], [5.111, 10.028, 5.766], [7.186, 0.196, 2.962], [3.728, 7.531, 12.118], [3.449, 2.686, 9.547], [7.962, 0.984, 0.715], [9.282, 1.813, 10.032], [11.414, 0.976, 7.32], [4.861, 13.873, 5.096], [5.838, 3.274, 1.316], [8.619, 13.657, 14.897], [12.553, 3.665, 3.048], [8.368, 9.857, 8.186], [11.974, 11.161, 0.921]], "Te": [[6.239, 8.1, 0.261], [6.598, 11.162, 10.03], [1.747, 14.48, 13.375], [0.09, 8.004, 9.833], [14.217, 10.228, 1.967], [14.644, 6.544, 14.214], [6.44, 3.287, 4.952], [0.188, 3.238, 7.658], [5.426, 1.048, 14.873], [4.268, 5.448, 7.955], [6.866, 4.643, 14.238], [0.005, 2.778, 0.294], [12.16, 5.93, 10.9], [12.505, 4.899, 0.094], [4.314, 3.833, 11.746], [10.484, 13.235, 5.124], [2.495, 8.777, 8.743], [0.972, 11.857, 11.448], [3.419, 12.114, 3.777], [9.926, 13.351, 7.967], [14.261, 13.832, 7.04], [6.117, 8.552, 7.714], [6.419, 12.202, 6.431], [9.273, 7.709, 9.455], [10.339, 11.468, 12.769], [3.932, 6.462, 5.342], [9.498, 8.508, 5.827], [3.061, 8.572, 2.718], [0.5, 7.173, 5.969], [12.81, 7.92, 2.86], [10.204, 0.104, 12.991], [11.845, 2.188, 9.627], [9.153, 6.171, 2.195], [6.457, 6.049, 4.257], [0.147, 6.43, 3.322], [7.007, 12.664, 2.258], [6.206, 0.256, 9.788], [0.138, 9.351, 12.28], [0.032, 3.256, 11.575], [9.529, 0.697, 4.201], [10.591, 4.859, 12.873], [11.858, 10.05, 5.866], [11.245, 13.367, 2.081], [8.267, 4.153, 10.707], [3.332, 10.869, 14.434], [6.214, 7.328, 11.265], [13.624, 13.15, 10.632], [13.703, 5.555, 7.329], [11.048, 2.335, 1.249], [6.525, 13.044, 13.368], [0.525, 13.262, 0.756], [10.695, 5.103, 4.233], [14.36, 12.253, 4.757], [9.676, 8.908, 1.951], [6.728, 4.099, 7.603], [3.241, 14.862, 6.948], [2.16, 0.51, 10.396], [10.495, 8.72, 13.209], [12.873, 2.125, 5.14], [8.862, 1.708, 7.378], [2.212, 11.352, 7.692], [0.98, 1.029, 3.625], [3.44, 4.275, 1.834], [3.288, 2.557, 4.055]]}}, "notes_on_the_results": {"why_null": "Values of youngs_modulus_gpa, bulk_modulus_gpa and shear_modulus_gpa that aren't known to be sound are left out."}, "run_times": ["melt and quench on a learned NEP in LAMMPS, and an anneal on PET-MAD-S 1.6, of which only 4 hot melts are used here, 6 runs (97 to 102 atoms): 1,235 to 1,303 s each on 4 vCPUs (AMD EPYC).", "r²SCAN+rVV10 dynamics in the DFT code, for one of a quench's four stages, 16 runs (97 to 102 atoms): 158 to 215 s each on one H100.", "r²SCAN+rVV10 relaxation, 4 runs (97 to 102 atoms): 115 to 638 s each on 8 vCPUs (AMD EPYC, Intel Xeon).", "r²SCAN optical spectrum and HSE06 levels in the DFT code, 4 runs (97 to 102 atoms): 138 to 212 s each on 16 vCPUs (AMD EPYC, Intel Xeon).", "r²SCAN+rVV10 elastic constants in the DFT code, with the ions' moves proposed by the learned potential PET-MAD-S 1.6, 4 runs (97 to 102 atoms): 270 to 950 s each on 16 vCPUs (AMD EPYC, Intel Xeon).", "r²SCAN response to a field in the DFT code, 4 runs (97 to 102 atoms): 24 to 45 s each on one H100.", "r²SCAN+rVV10 force constants in the DFT code, along moves proposed by the learned potential PET-MAD-S 1.6, 4 runs (97 to 102 atoms): 157 to 196 s each on 16 vCPUs (AMD EPYC)."]}